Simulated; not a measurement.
{"formula": "ZnS", "space_group": "F-43m", "property": "phonon-limited carrier mobility", "of": {"carriers": "electrons"}, "method": {"name": "Iterated Boltzmann equation with all phonons and electron–phonon matrix elements in PBEsol at the structure given, dipoles and quadrupoles included, on bands that our own script fitted to HSE06's, without spin–orbit coupling", "program": "ABINIT 10.8.3, and our DFT code for HSE06's bands", "known_error": "It leaves out defects, dopants and two-phonon scattering, and in our tests on ten mobilities it gave 0.7 to 3.2 times the measured value, and typically 1.7 times."}, "notes": ["The remaining notes are on the crystal's structure and ground state.", "The gap in r²SCAN is typically 20 to 30% too narrow, by our tests."], "caution": "Some of these results are doubtful; see the notes after them.", "values": {"drift_mobility_300K_cm2_per_V_s": 440, "weighted_mobility_300K_cm2_per_V_s": 40, "diffusion_coefficient_300K_cm2_per_s": 11, "momentum_relaxation_time_300K_fs": 53, "acoustic_branches_share_of_resistance_to_nearest_5_percent": 0, "conductivity_mass_300K_in_electron_masses": 0.21, "density_of_states_mass_of_all_valleys_300K_in_electron_masses": 0.2, "effective_density_of_states_300K_1e19_per_cm3": 0.23, "modelled_seebeck_coefficient_at_1e18_per_cm3_300K_microvolt_per_K": -240, "modelled_highest_power_factor_300K_microwatt_per_cm_K2": 4.4, "electronic_permittivity": 5.2, "static_permittivity": 8.4, "highest_phonon_energy_meV": 42}, "structure": {"cell": {"a": 5.39}, "sites": [["Zn", "4a", 0, 0, 0], ["S", "4c", 0.25, 0.25, 0.25]], "relaxed_in": "r²SCAN", "starting_structure": "a measured one from the Crystallography Open Database"}, "measured": ["The measured electron mass is 0.2 mₑ, a band-edge mass, corrected for polaron coupling, by cyclotron resonance (Imanaka and Miura, Physical Review B, 1994).", "The measured static permittivity is 8.37, at 300 K (quoted by Li, Journal of Physical and Chemical Reference Data, 1984).", "The measured electronic permittivity is 5.13 (quoted by Faghaninia et al., Physical Chemistry Chemical Physics, 2016).", "A static permittivity can change greatly with temperature where a phonon is soft."], "ground_state": {"method": "r²SCAN", "program": "our DFT code", "energy_above_hull_meV_per_atom": 0, "magnetic_order": "none"}, "notes_on_the_results": {"notes": ["The electrons lie in one valley at Γ.", "The permittivities are PBEsol's, with its gap widened by 1.37 eV, as much as HSE06 widens it between PBEsol's edges. 1/ε∞ − 1/ε₀, together with the polar phonons' energy, sets how strongly those of long wavelength scatter. At shorter wavelengths the scattering keeps more of PBEsol's own screening.", "The Seebeck coefficient and the power factor are from a model with these carriers alone, in which the conductivity is a power of the energy, fitted to the Boltzmann equation's solution. The power factor is the highest within the doping that the model covers, at about 2 × 10¹⁸ per cm³. The model leaves out scattering by dopants, screening by their carriers, and phonon drag. In our tests on 19 samples of seven crystals, within the doping that it covers, it gave 0.3 to 1.4 times the measured Seebeck coefficients, and typically 0.8 times. It gave 1.2 to 6 times four measured power factors. Whether a crystal with so wide a gap can be doped that far isn't calculated. With a third as many wavevectors the power factor is 11% higher.", "With PBEsol's own bands (conductivity mass 0.18 mₑ) and electronic permittivity (6.2), the mobility would be about 1.7 times as high. With a third as many wavevectors for the carriers, the mobility is 13% higher, so a finer mesh would probably lower it further."]}, "run_times": {"this_property": ["ABINIT, PBEsol search for band valleys with its ground state (2 atoms): 47 s on 32 vCPUs (AMD EPYC).", "ABINIT, PBEsol DFPT electron–phonon coupling with its ground state and iterative Boltzmann mobilities (2 atoms, 4×4×4 q-mesh, k-meshes up to 120×120×120 near the band edge): 15 min on 32 vCPUs (AMD EPYC)."]}}